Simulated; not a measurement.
{"formula": "Ca3Al8", "space_group": "Immm", "property": "plasma frequency and Fermi velocity", "method": {"name": "r²SCAN", "program": "The DFT code and BoltzTraP2 26.3.1", "known_error": "In our tests on 28 metals, its plasma frequencies missed the measured ones by 13% in the median and were mostly too high, most of all in the magnets Fe and FeSn, at 1.7 and 2.6 times the measured."}, "notes": ["BoltzTraP2 interpolated the bands from 2568 irreducible k-points. The sums over the Fermi surface are at 300 K, without spin–orbit coupling. The plasma frequency is Drude's, unscreened. All electrons are taken to have one mean free path λ, which isn't calculated. Correlations that make electrons heavier are left out."], "structure": {"cell": {"a": 4.098, "b": 4.482, "c": 26.951}, "sites": [["Ca", "2a", 0, 0, 0], ["Ca", "4j", 0.5, 0, 0.3526], ["Al", "4i", 0, 0, 0.2532], ["Al", "4i", 0, 0, 0.4518], ["Al", "4j", 0.5, 0, 0.0955], ["Al", "4j", 0.5, 0, 0.1914]], "relaxed_in": "r²SCAN", "starting_structure": "a calculated one from the Alexandria database"}, "values": {"plasma_frequency_eV": 4.43, "rms_fermi_velocity_1e5_m_per_s": 7.01, "resistivity_times_mean_free_path_1e-16_ohm_m2": 18.5, "lowest_plasma_frequency_eV": 2.45, "highest_plasma_frequency_eV": 5.81, "resistivity_times_mean_free_path_along_best_axis_1e-16_ohm_m2": 11.3, "resistivity_times_mean_free_path_along_worst_axis_1e-16_ohm_m2": 50.4}, "ground_state": {"method": "r²SCAN", "program": "dft", "energy_above_hull_meV_per_atom": 45, "magnetic_order": "none"}, "notes_on_the_results": {"notes": ["The plasma frequency is 5.81 eV along a, 4.38 along b and 2.45 along c, with a root mean square of 4.43. On their own k-mesh, these sums have 0.34 states per eV and atom at the Fermi level.", "The resistivity times λ is 11.3 × 10⁻¹⁶ Ω m² along a, 18.7 along b and 50.4 along c, with a harmonic mean of 18.5."]}, "run_times": {"this_property": ["r²SCAN single point with band energies, 10 runs (11 atoms, 200 k-points): from 7 s (bands at 157 k-points) to 22 s (bands at 1,284 k-points) on 16 vCPUs (AMD EPYC), summing to 2.0 min.", "BoltzTraP2, band interpolation and Boltzmann transport, 5 runs (11 atoms, 6 bands): from 5 s (67 irreducible k-points) to 46 s (2,568 irreducible k-points) on 4 vCPUs (AMD EPYC), summing to 77 s.", "Together these used 37 vCPU-minutes."]}}